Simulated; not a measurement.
{"formula": "Au5In", "space_group": "C2/m", "property": "optical response and colour of a metal", "method": {"name": "r²SCAN", "program": "dft", "known_error": "In our tests on 21 metals, its reflectance near 633 nm missed the measured one by 4 percentage points in the median, but by 19 to 28 in copper, TiN and AuAl₂, and in an earlier test by 38 in VN."}, "notes": ["The spectrum is that of independent particles, without local fields or spin–orbit coupling. The free electrons' damping isn't calculated, but taken as 0.1 eV. The transitions between bands are smeared by 0.1 eV, and their lifetimes, which would smooth peaks and dips, are left out.", "A reflectance is a flat surface's at normal incidence, and the colour is that of its mirror reflection in daylight. They and ε are means over polarisations. The film is free-standing and has that mean ε, and the sunlight is AM1.5G. The sphere is far smaller than the wavelength, and a value for a range is a mean over photon energy.", "r²SCAN puts the filled d bands of Au too high, so any transitions from them begin too low, in a true metal by some tenths of an eV.", "The lowest plasmon is taken as the first energy at which ε₁ rises through zero with an ε₂ under 2, or under 5 if that zero is sharp."], "structure": {"cell": {"a": 9.423, "b": 4.133, "c": 5.91, "beta": 109.4}, "sites": [["Au", "2a", 0, 0, 0], ["Au", "4i", 0.3295, 0, 0.669], ["Au", "4i", 0.3379, 0, 0.1674], ["In", "2c", 0, 0, 0.5]], "relaxed_in": "r²SCAN", "starting_structure": "a calculated one from the Alexandria database"}, "values": {"unscreened_plasma_energy_of_free_electrons_eV": 8.18, "least_unscreened_plasma_energy_over_polarisations_eV": 8.05, "polarisation_of_plasmon_and_onset": "none, as they are those of the mean ε", "lowest_plasmon_eV": null, "interband_onset_eV": null, "reflectance_percent": {"450 nm": 56, "550 nm": 67, "633 nm": 75, "650 nm": 77}, "permittivity_at_633_nm": {"ε1": -13, "ε2": 8.6}, "interband_ε2": {"0.5 eV": 63, "0.75 eV": 33, "1 eV": 15, "1.25 eV": 6.9, "1.5 eV": 5.0, "2 eV": 7.8, "3 eV": 7.4, "5 eV": 4.8}, "plasmonic_quality_−ε1/ε2_at_633_nm": 1.5, "colour_CIELAB": {"L*": 86, "a*": 2, "b*": 10, "C*": 10}, "sunlight_absorbed_by_an_opaque_piece_percent": 21, "daylight_through_a_10_nm_film_percent": 39, "width_of_hyperbolic_range_eV": 0.0, "absorption_of_a_small_sphere_in_water_um2_per_um3": {"400 to 700 nm": 26, "700 to 1350 nm": 1.7}, "mean_interband_ε2_from_800_to_2500_nm": 20}, "ground_state": {"method": "r²SCAN", "program": "dft", "energy_above_hull_meV_per_atom": 5, "magnetic_order": "none"}, "notes_on_the_results": {"notes": ["The free electrons' plasma energy is 8.18 eV (8.3 along b, 8.1 nearly perpendicular to the ab plane and 8.0 at 6° from a). The mean ε₁ first rises through zero at 4.87 eV, but with an ε₂ of 4.8 that is too damped to count as a plasmon. With such a loss a zero counts only if its width is under a fifth of its energy, and this one's width is more than that energy. The mean ε has no plasmon up to 23 eV.", "Up to 8 eV, the mean ε₂ of the transitions between bands has a local peak of 7.9 at 2.6 eV. It is already over 1 at 0.3 eV, the lowest energy that is looked at, so no onset is given.", "The absorption of a small sphere of it in water has no strong, clear peak between 0.5 and 5 eV, but rises to 70 μm² per μm³ by 5 eV. The sphere's plasmon needs ε₁ near −3.5 and a small ε₂.", "From 4.71 eV to 5.05 eV, ε₁ is negative for one polarisation and positive for another, and that is the widest of several such stretches. But to count as hyperbolic it has to be larger in size than ε₂ in both, and no such range is 0.05 eV wide. Within that stretch it comes nearest at 4.89 eV, where ε is −0.20 + 4.8i along a and 0.19 + 4.8i along b.", "The remaining notes are on the crystal's structure and ground state.", "The crystal's relaxation began in space group Cm with 6 atoms in the primitive cell, and ended within 0.03 Å of the higher symmetry of space group C2/m."]}, "run_times": {"this_property": ["r²SCAN single point with independent-particle optics (6 atoms, 576 k-points, 89 bands, k·p interpolation between the k-points): 74 s on 4 vCPUs (Intel Xeon)."]}}